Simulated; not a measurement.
{"material": "amorphous SiO₂/largely crystalline HfO₂ with an oxide layer of 75% Ba and 25% Mg", "family": "dipole layers between amorphous silica and largely crystalline hafnia", "design": {"dopant": "Ba", "codopant": "Mg", "share": 25}, "added_cations_1e14_per_cm2": {"Ba": 5.44, "Mg": 1.81}, "method": "Learned potentials made this structure. NEP89 quenched the two films, and PET-MAD relaxed them, and then, with every mass set to 25 u, melted the middle of the stack at 5000 K, held it at 3200 K for 4.5 ps, cooled it to 1400 K in 9 ps and then to 100 K, and relaxed it. r²SCAN at 500 eV (PAW, Γ point, dipole correction) then relaxed it for up to 12 steps, towards 0.12 eV/Å. Atoms tagged 0 stayed where the potentials put them, and those tagged 2 moved as one body. The undoped stacks' and crystalline oxides' values were calculated beforehand in the DFT code, with the same PAW files. A threshold shift is the vacuum step of a blank, which is the same stack with a layer of HfO₂, less this stack's.", "check_against_measurements": "This method missed its check: for six elements, differences between mean shifts were 0.32 V off, where 0.25 was allowed and predicting no change gives 0.44. That supports a large change's direction, and not its size. The other quantities are unchecked. No measured shift was compared for Ba.", "limits": "There is no silicon channel, gate metal or fixed charge, and the layer was put at the interface by hand. The potentials have no explicit long-range electrostatics. PET-MAD's energies favour large dipoles more than r²SCAN's do, so it probably exaggerates differences between layers. The slab's free faces can set its gap. The melt's height is fixed by an assumed volume for each oxide, which the added thickness mostly repeats.", "note": "This is one small glass. Its step scatters from glass to glass by 0.6 to 1.2 V, depending on the layer, so only the mean of many is a prediction. A state's shares are as the DFT code divides it among the atoms, and another division would give other shares.", "zero_of_the_shifts": "The blank only adds HfO₂ to HfO₂, which should shift nothing, yet its vacuum step lies 0.26 ± 0.05 V from that of the stack with no layer, for an unknown cause. So the zero of these shifts is unsure by about that much, and those from the blank were mostly more negative than the measured ones.", "threshold_shift_of_all_cells_V": {"mean": -1.314, "standard_error": 0.082, "cells": 126, "mean_from_the_stack_with_no_layer": -1.048}, "r2SCAN": {"vacuum_step_hafnia_less_silica_eV": 0.024, "slab_gap_eV": 3.68, "highest_filled_state_shares": {"O": 0.91, "Si": 0.0, "Hf": 0.03, "Ba": 0.06, "Mg": 0.0}, "lowest_empty_state_shares": {"O": 0.68, "Si": 0.27, "Hf": 0.0, "Ba": 0.04, "Mg": 0.01}, "threshold_shift_V": -1.632, "largest_force_left_eV_per_angstrom": 0.052, "dopants": {"Ba": {"effective_coordination_number": 4.91, "oxygen_bond_angstrom": 2.656, "share_of_its_oxygens_on_Si": 0.52, "share_of_its_oxygens_on_Hf": 0.52}, "Mg": {"effective_coordination_number": 4.01, "oxygen_bond_angstrom": 2.033, "share_of_its_oxygens_on_Si": 0.44, "share_of_its_oxygens_on_Hf": 0.67}}, "Si_O_Si_bridges": 45, "oxygens_on_one_Si": 7, "O_O_bonds": 0}, "structure_from_the_learned_potentials": {"cell_angstrom": [10.5, 10.5, 29.0], "elements": "O O O Si O Si O Si O O O Si Si O Si O Si O O Si O O O Si Si O O O Si Si O Si O Si O Si O Si O Si O O Si O Si O O O O Si O O O O O O O O O O Si O Si O Si O O O O O Si O Hf Hf O Hf O O O O O O Hf O Hf Hf O Hf O Hf O O O O O Hf Hf Hf O O Hf O Hf O O O O Hf Hf O O O Hf O O O Hf O O Hf O O O Hf O O O O O O Hf O Hf O O O Hf O O Hf O O Hf O Ba Mg Ba O Mg O Ba O Ba O Ba O O O O Ba", "tags": "1110100110100011111010010000001110010101011001001011010100111100100011102221121221221211112211121112121211212121221211222122212121112122121212211111111111111111", "positions_angstrom": [[2.266, 5.527, 9.624], [7.982, 6.966, 10.961], [4.242, 0.688, 9.687], [3.048, 6.274, 8.374], [5.864, 5.942, 9.894], [3.704, 4.766, 5.908], [3.866, 1.414, 7.419], [3.936, 1.04, 13.297], [6.927, 0.841, 11.686], [5.513, 8.206, 5.294], [8.495, 9.522, 10.619], [8.765, 9.824, 6.227], [5.03, 0.634, 8.236], [2.208, 0.648, 5.47], [1.726, 10.192, 12.388], [7.858, 10.378, 14.04], [5.663, 7.228, 8.928], [9.618, 1.036, 15.223], [8.615, 1.526, 9.736], [8.962, 6.721, 6.418], [0.063, 6.465, 13.103], [8.94, 5.704, 7.697], [10.147, 10.12, 5.382], [0.619, 4.905, 12.906], [7.987, 1.631, 8.213], [7.657, 6.452, 5.447], [0.04, 3.918, 8.855], [5.44, 9.821, 7.344], [5.764, 9.775, 5.737], [8.961, 4.293, 8.494], [5.42, 0.549, 13.718], [6.675, 10.354, 12.982], [2.291, 2.841, 9.943], [3.611, 1.467, 5.819], [2.461, 5.691, 5.306], [7.306, 8.426, 10.948], [8.666, 0.412, 7.416], [8.412, 0.628, 11.051], [1.766, 6.825, 7.552], [3.061, 1.509, 10.509], [6.324, 6.992, 7.491], [8.084, 4.52, 9.824], [0.614, 7.939, 13.553], [6.371, 1.542, 8.286], [6.106, 6.777, 5.886], [9.405, 0.84, 12.288], [8.414, 3.063, 7.564], [5.112, 5.533, 5.483], [1.883, 0.397, 10.902], [1.471, 6.856, 5.943], [6.247, 8.518, 9.718], [0.888, 0.497, 13.518], [4.819, 0.511, 5.142], [1.784, 7.898, 14.611], [8.879, 8.308, 6.823], [3.237, 1.779, 14.526], [3.632, 4.993, 7.529], [3.628, 3.132, 5.496], [9.859, 8.942, 13.954], [3.231, 10.092, 13.005], [9.647, 0.133, 13.871], [6.549, 8.846, 12.339], [1.202, 9.896, 5.889], [1.726, 8.403, 5.409], [7.189, 5.48, 10.81], [1.096, 9.805, 7.493], [4.09, 7.516, 8.572], [7.354, 10.024, 5.41], [6.92, 4.845, 12.209], [3.787, 1.906, 11.93], [1.298, 4.182, 9.917], [10.402, 6.494, 5.676], [4.119, 9.431, 23.424], [9.375, 9.426, 23.436], [5.265, 0.678, 23.858], [3.17, 9.363, 19.75], [2.01, 3.572, 15.982], [0.339, 2.426, 22.04], [1.857, 9.437, 18.144], [5.591, 5.93, 22.039], [5.261, 4.18, 23.853], [6.919, 7.821, 20.114], [4.115, 5.927, 23.423], [8.121, 2.426, 21.853], [5.673, 0.721, 18.484], [1.456, 0.678, 22.322], [2.109, 4.139, 20.109], [0.411, 7.798, 18.265], [2.122, 1.831, 18.007], [8.293, 5.857, 19.791], [0.342, 9.428, 22.041], [8.116, 5.929, 21.852], [7.288, 9.985, 17.939], [6.975, 4.155, 20.151], [4.545, 2.798, 18.494], [1.451, 7.676, 22.318], [6.205, 4.198, 17.654], [3.043, 2.321, 19.75], [9.666, 1.95, 17.964], [2.825, 0.682, 23.797], [0.519, 0.618, 18.619], [0.018, 7.672, 23.851], [2.868, 5.99, 19.618], [5.261, 7.678, 23.855], [4.707, 9.331, 18.363], [9.532, 0.638, 20.076], [8.079, 0.678, 23.815], [5.543, 7.396, 18.493], [4.116, 2.427, 23.426], [4.235, 0.656, 19.972], [2.864, 5.924, 21.834], [9.433, 7.612, 19.661], [1.452, 4.176, 22.319], [2.87, 9.439, 21.836], [7.088, 2.331, 18.08], [5.596, 9.431, 22.044], [8.398, 2.452, 19.672], [7.145, 6.058, 18.162], [2.822, 4.179, 23.792], [9.373, 2.423, 23.436], [0.336, 5.925, 22.036], [1.621, 7.696, 20.173], [8.076, 7.678, 23.809], [6.707, 4.178, 22.335], [0.018, 4.175, 23.854], [1.72, 0.668, 20.25], [2.869, 2.426, 21.835], [9.798, 9.619, 17.97], [2.822, 7.68, 23.787], [5.332, 7.459, 16.489], [8.32, 9.485, 19.661], [9.432, 4.266, 19.458], [9.37, 5.924, 23.435], [7.553, 4.417, 16.176], [8.075, 4.177, 23.809], [8.125, 9.436, 21.853], [3.595, 2.505, 16.559], [0.022, 0.675, 23.856], [4.578, 5.562, 18.525], [6.711, 0.679, 22.338], [1.857, 6.346, 17.937], [5.595, 2.428, 22.045], [6.706, 7.679, 22.336], [2.111, 4.63, 13.404], [0.402, 8.628, 9.348], [8.627, 0.593, 16.869], [3.19, 5.822, 15.521], [10.209, 3.864, 13.775], [1.464, 2.827, 14.261], [9.848, 6.857, 16.946], [7.787, 7.088, 15.584], [4.902, 3.927, 16.133], [10.284, 4.284, 16.928], [1.128, 8.705, 12.119], [3.594, 9.329, 15.944], [4.125, 7.58, 19.991], [0.538, 4.524, 11.297], [4.84, 0.908, 16.642], [6.981, 0.691, 20.206], [7.642, 3.198, 13.953]]}, "structure_after_r2SCAN": {"cell_angstrom": [10.5, 10.5, 29.0], "elements": "O O O Si O Si O Si O O O Si Si O Si O Si O O Si O O O Si Si O O O Si Si O Si O Si O Si O Si O Si O O Si O Si O O O O Si O O O O O O O O O O Si O Si O Si O O O O O Si O Hf Hf O Hf O O O O O O Hf O Hf Hf O Hf O Hf O O O O O Hf Hf Hf O O Hf O Hf O O O O Hf Hf O O O Hf O O O Hf O O Hf O O O Hf O O O O O O Hf O Hf O O O Hf O O Hf O O Hf O Ba Mg Ba O Mg O Ba O Ba O Ba O O O O Ba", "tags": "1110100110100011111010010000001110010101011001001011010100111100100011102221121221221211112211121112121211212121221211222122212121112122121212211111111111111111", "positions_angstrom": [[2.264, 5.543, 9.616], [8.053, 6.994, 10.856], [4.255, 0.679, 9.671], [3.048, 6.274, 8.374], [5.883, 5.97, 9.921], [3.704, 4.766, 5.908], [3.866, 1.414, 7.419], [4.064, 1.062, 13.16], [7.047, 0.859, 11.613], [5.513, 8.206, 5.294], [8.555, 9.539, 10.513], [8.765, 9.824, 6.227], [5.03, 0.634, 8.236], [2.208, 0.648, 5.47], [1.847, 10.194, 12.284], [8.012, 10.376, 13.925], [5.667, 7.233, 8.934], [9.747, 1.133, 15.049], [8.684, 1.563, 9.691], [8.962, 6.721, 6.418], [0.191, 6.513, 13.062], [8.94, 5.704, 7.697], [10.147, 10.12, 5.382], [0.763, 4.966, 12.837], [7.987, 1.631, 8.213], [7.657, 6.452, 5.447], [0.04, 3.918, 8.855], [5.44, 9.821, 7.344], [5.764, 9.775, 5.737], [8.961, 4.293, 8.494], [5.538, 0.569, 13.603], [6.805, 10.374, 12.907], [2.307, 2.875, 9.881], [3.611, 1.467, 5.819], [2.461, 5.691, 5.306], [7.371, 8.451, 10.868], [8.666, 0.412, 7.416], [8.523, 0.638, 10.984], [1.766, 6.825, 7.552], [3.082, 1.552, 10.448], [6.324, 6.992, 7.491], [8.075, 4.518, 9.813], [0.784, 7.975, 13.487], [6.371, 1.542, 8.286], [6.106, 6.777, 5.886], [9.572, 0.819, 12.166], [8.414, 3.063, 7.564], [5.112, 5.533, 5.483], [1.914, 0.439, 10.817], [1.471, 6.856, 5.943], [6.274, 8.543, 9.67], [1.039, 0.473, 13.433], [4.819, 0.511, 5.142], [2.003, 7.96, 14.482], [8.879, 8.308, 6.823], [3.391, 1.773, 14.412], [3.632, 4.993, 7.529], [3.628, 3.132, 5.496], [10.022, 8.969, 13.882], [3.385, 10.116, 12.81], [9.809, 0.158, 13.764], [6.637, 8.866, 12.267], [1.202, 9.896, 5.889], [1.726, 8.403, 5.409], [7.236, 5.514, 10.81], [1.096, 9.805, 7.493], [4.09, 7.516, 8.572], [7.354, 10.024, 5.41], [7.024, 4.935, 12.242], [3.842, 1.98, 11.837], [1.298, 4.197, 9.897], [10.402, 6.494, 5.676], [4.453, 9.533, 23.167], [9.71, 9.528, 23.179], [5.6, 0.78, 23.601], [3.495, 9.455, 19.507], [2.428, 3.762, 15.774], [0.674, 2.528, 21.783], [2.194, 9.553, 17.88], [5.926, 6.032, 21.782], [5.596, 4.282, 23.596], [7.261, 7.92, 19.874], [4.449, 6.029, 23.167], [8.456, 2.528, 21.596], [5.999, 0.796, 18.272], [1.791, 0.78, 22.065], [2.449, 4.24, 19.839], [0.755, 7.916, 18.008], [2.457, 1.936, 17.75], [8.64, 5.985, 19.545], [0.677, 9.53, 21.784], [8.451, 6.031, 21.596], [7.598, 10.03, 17.734], [7.295, 4.247, 19.84], [4.896, 2.907, 18.286], [1.786, 7.778, 22.061], [6.555, 4.288, 17.503], [3.369, 2.416, 19.51], [10.018, 2.086, 17.749], [3.16, 0.784, 23.54], [0.848, 0.727, 18.375], [0.353, 7.774, 23.594], [3.209, 6.09, 19.357], [5.596, 7.78, 23.598], [5.029, 9.426, 18.13], [9.87, 0.743, 19.84], [8.414, 0.78, 23.558], [5.877, 7.504, 18.249], [4.451, 2.529, 23.169], [4.556, 0.752, 19.734], [3.199, 6.026, 21.578], [9.787, 7.705, 19.42], [1.787, 4.278, 22.062], [3.205, 9.541, 21.58], [7.441, 2.367, 17.822], [5.931, 9.533, 21.788], [8.747, 2.556, 19.436], [7.477, 6.186, 17.929], [3.156, 4.281, 23.536], [9.708, 2.525, 23.179], [0.671, 6.027, 21.779], [1.961, 7.802, 19.905], [8.411, 7.78, 23.553], [7.041, 4.28, 22.078], [0.353, 4.277, 23.597], [2.051, 0.772, 19.994], [3.204, 2.528, 21.578], [10.126, 9.73, 17.748], [3.157, 7.782, 23.53], [5.65, 7.56, 16.242], [8.662, 9.573, 19.435], [9.768, 4.382, 19.255], [9.705, 6.026, 23.178], [7.957, 4.495, 16.068], [8.41, 4.279, 23.552], [8.46, 9.538, 21.597], [3.953, 2.619, 16.365], [0.357, 0.777, 23.6], [4.923, 5.652, 18.279], [7.046, 0.781, 22.082], [2.221, 6.473, 17.668], [5.93, 2.53, 21.789], [7.041, 7.781, 22.079], [2.306, 4.72, 13.161], [0.417, 8.598, 9.366], [8.871, 0.747, 16.74], [3.61, 5.919, 15.199], [10.454, 3.922, 13.782], [1.762, 2.971, 14.134], [10.178, 6.97, 16.716], [8.106, 7.124, 15.369], [5.312, 3.987, 15.904], [10.689, 4.428, 16.763], [1.26, 8.703, 12.011], [3.896, 9.426, 15.754], [4.464, 7.674, 19.743], [0.518, 4.563, 11.252], [5.168, 1.005, 16.422], [7.317, 0.792, 19.962], [7.859, 3.208, 13.986]]}, "run_times": ["melt and quench of 2 cells with the learned potential PET-MAD, 64 runs (160 atoms): 1,938 to 5,224 s each on 4 vCPUs (AMD EPYC, Intel Xeon).", "r²SCAN relaxation, 127 runs (160 atoms): 118 to 1,087 s each on 16 vCPUs (AMD EPYC, Intel Xeon).", "HSE06 single point, 4 runs (160 atoms): 480 to 941 s each on 16 vCPUs (AMD EPYC, Intel Xeon)."]}